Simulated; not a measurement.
{"formula": "Nb6MoCo", "space_group": "I4/mmm", "property": "relaxed structure and formation energy", "method": {"name": "r²SCAN", "program": "dft", "known_error": "On magnetic metals in our tests, it missed measured formation enthalpies by 0.08 eV per atom and volumes by 2% on average. Its competing phases and elements may have used any of our builds. Put on one zero, their energies agreed within 0.13 meV per atom in nine of ten, but about one magnetic run in fifty ended in another state."}, "notes": ["A learned potential took the relaxation's first steps, and DFT finished it. No distortion of lower symmetry was looked for, except any that an order of spins or orbitals brings, so the crystal may be unstable against one.", "The hull is built from a list of measured and predicted phases of these elements, in the same method. Most of those were relaxed by a learned potential and then loosely by DFT, which in a few left the potential's cell as it was.", "In our tests the cohesive energies of 22 transition metals missed by 0.4 eV per atom on average, and a compound carries its elements' errors in proportion.", "The states at the Fermi level are averaged over about 0.1 eV.", "A label such as Nb1 counts that element's sites, in the structure's order.", "The formation energy is relative to bcc Nb, bcc Mo and ferromagnetic fcc Co (lower in r²SCAN than its usual form).", "Our list of phases has no other structure of this formula, so none was compared.", "r²SCAN puts the magnetic metals Cr, Fe and Co too low in energy beside many of their compounds, so one that has been made can seem unstable, most of all where that element is among its competing phases. In our tests, the formation energies of CoSb, Co₂P, Zr₂Co, HfCo₂, FeGe, FeSi and Cr₃Si lay about 0.1 to 0.2 eV per atom above measured ones, but those of Pt's alloys with Cr or Fe (CrPt₃, FePt, FePt₃ and Fe₃Pt) lay about as far below.", "r²SCAN can give a metal moments that are too large, or that the real one lacks, and can choose the wrong order."], "caution": "Some of these results are doubtful; see the notes after them.", "structure": {"cell": {"a": 4.547, "c": 13.057}, "sites": [["Nb", "4e", 0, 0, 0.2478], ["Nb", "8g", 0, 0.5, 0.1199], ["Mo", "2a", 0, 0, 0], ["Co", "2b", 0, 0, 0.5]], "relaxed_in": "r²SCAN", "before_relaxation": {"source": "a calculated one from the Alexandria database", "space_group": "I4/mmm", "cell": {"a": 4.565, "c": 13.112}, "sites": [["Nb", "4e", 0, 0, 0.2486], ["Nb", "8g", 0, 0.5, 0.12], ["Mo", "2a", 0, 0, 0], ["Co", "2b", 0, 0, 0.5]]}}, "values": {"formation_energy_eV_per_atom": -0.028, "energy_above_hull_meV_per_atom": 44, "cohesive_energy_eV_per_atom": 6.15, "band_gap_eV": 0.0, "states_at_fermi_level_per_eV_per_atom": 0.68, "unenhanced_sommerfeld_coefficient_mJ_per_K2_per_mol_of_atoms": 1.6, "density_g_per_cm3": 8.76, "volume_Å3_per_atom": 16.87, "magnetic_order": "ferromagnetic", "kind_of_order_is_decided_in_this_method": false, "net_moment_μB_per_formula_unit": 0.76, "dimensions_of_bonding": 3, "is_polar": false, "nearest_neighbours_Å": {"Nb–Co": 2.76, "Nb–Mo": 2.76, "Nb–Nb": 2.82}, "neighbours": {"Nb1": "12 Nb (4 at 2.82, 4 at 2.86 and 4 at 3.22 Å), 1 Mo at 3.24 Å and 1 Co at 3.29 Å", "Nb2": "2 Mo at 2.76 Å, 2 Co at 2.76 Å and 10 Nb at 2.82 to 3.40 Å", "Mo": "10 Nb (8 at 2.76 and 2 at 3.24 Å) and 4 Co at 3.22 Å", "Co": "10 Nb (8 at 2.76 and 2 at 3.29 Å) and 4 Mo at 3.22 Å"}, "lowest_mixture_of_other_formulas": [{"formula": "Nb2Co", "space_group": "I4/mcm", "share_of_atoms": 0.375, "formation_energy_eV_per_atom": -0.094, "structure_is_by_analogy": true}, {"formula": "Nb2Mo", "space_group": "I4/mmm", "share_of_atoms": 0.375, "formation_energy_eV_per_atom": -0.1, "structure_is_from": "Alexandria"}, {"formula": "Nb", "share_of_atoms": 0.25}], "energy_above_that_mixture_meV_per_atom": 44}, "notes_on_the_results": {"notes": ["The magnetic order is undecided, since the lowest states are too close to rank with confidence."]}, "run_times": {"relaxation_and_ground_state": ["The learned potential PET-OMat, first guess at the structure, which DFT may not use (8 atoms): 10 s on 4 vCPUs (AMD EPYC).", "r²SCAN single point, 7 runs (8 atoms): from 7 s (75 k-points, spin-polarised) to 32 s (784 k-points, spin-polarised) on 4 vCPUs, summing to 2.1 min.", "r²SCAN single point, 5 runs (spin-polarised): from 9 s (16 atoms, 196 k-points, light settings) to 38 s (32 atoms, 144 k-points, light settings) on 16 vCPUs (AMD EPYC), summing to 96 s.", "r²SCAN relaxation (8 atoms, 256 k-points, spin-polarised, 5 steps): 13 s on 16 vCPUs (AMD EPYC).", "r²SCAN single point with band energies (8 atoms, 784 k-points, bands at 153 k-points, spin-polarised): 17 s on 16 vCPUs (AMD EPYC).", "Together these used 43 vCPU-minutes."]}}